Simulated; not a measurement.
{"formula": "B2O3", "space_group": "P2_12_12_1", "property": "effective masses", "method": {"name": "r²SCAN without spin–orbit coupling or phonons, as the bare bands' conductivity masses, averaged over each edge's carriers at 300 K", "program": "The DFT code and BoltzTraP2 26.3.1", "known_error": "We have no test on bands as narrow as its holes', whose masses depend strongly on the functional, and whose real carriers often hop as small polarons, while in our tests the electrons' masses of 12 semiconductors were 8% off HSE06's."}, "notes": ["A carrier's mass is the harmonic mean over directions.", "The distance to the next band is the least at one k-point, among the states within 0.1 eV of the edge.", "Coordinates of k are in the reciprocal axes of the conventional cell.", "The remaining notes are on the crystal's structure and ground state.", "The gap in r²SCAN is typically 20 to 30% too narrow, by our tests."], "caution": "The crystal's structure or ground state is in some doubt; see the notes after the results.", "structure": {"cell": {"a": 4.194, "b": 4.319, "c": 7.913}, "sites": [["B", "4a", 0.0544, 0.0825, 0.0003], ["B", "4a", 0.0903, 0.5746, 0.8312], ["O", "4a", -0.0014, 0.9115, 0.8319], ["O", "4a", 0.0856, 0.4447, 0.3634], ["O", "4a", 0.0891, 0.8931, 0.5336]], "relaxed_in": "r²SCAN", "starting_structure": "a calculated one from the Open Quantum Materials Database"}, "values": {"electron_mass_mₑ": 0.88, "electron_masses_by_direction_mₑ": {"along c": 0.69, "along a": 0.87, "along b": 1.3}, "electron_density_of_states_mass_mₑ": 0.96, "effective_density_of_conduction_states_at_300_K_per_cm3": 2.4e+19, "conduction_bottom_at": "Γ", "distance_to_the_next_conduction_band_eV": 0.03, "hole_mass_mₑ": 5.4, "hole_masses_by_direction_mₑ": {"along c": 3.6, "along a": 5.6, "along b": 10}, "hole_density_of_states_mass_mₑ": 12, "effective_density_of_valence_states_at_300_K_per_cm3": 9.8e+20, "valence_top_at": "zone-boundary point k = (0.5, 0, 0.5)", "distance_to_the_next_valence_band_eV": 0.0}, "ground_state": {"method": "r²SCAN", "program": "dft", "energy_above_hull_meV_per_atom": 65, "magnetic_order": "none"}, "notes_on_the_results": {"notes": ["Two bands meet at the valence top, to within 5 meV.", "The remaining notes are on the crystal's structure and ground state.", "The crystal lies 65 meV per atom above another structure of this formula, a measured one (COD 1510796) in space group P3_121."]}, "run_times": {"this_property": ["r²SCAN single point with band energies, 5 runs (20 atoms, 64 k-points): from 8 s (bands at 80 k-points) to 21 s (bands at 290 k-points) on 16 vCPUs (AMD EPYC), summing to 68 s.", "r²SCAN single point with band energies (20 atoms, 64 k-points, bands at 1 k-point): 8 s on 4 vCPUs (AMD EPYC).", "BoltzTraP2, band interpolation and Boltzmann transport (20 atoms, 6 bands, 582 irreducible k-points): 11 s on 4 vCPUs (AMD EPYC).", "Together these used 19 vCPU-minutes."]}}